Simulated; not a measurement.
{"formula": "Sc5As4Se", "space_group": "I4/m", "property": "relaxed structure and formation energy", "method": {"name": "r²SCAN", "program": "dft", "known_error": "On compounds other than oxides and halides in our tests, it missed measured formation enthalpies by 0.06 eV per atom and volumes by 1.6% on average. Its competing phases and elements may have used one too. Put on one zero, their energies agreed within 0.13 meV per atom in nine of ten, but about one magnetic run in fifty ended in another state."}, "notes": ["A learned potential took the relaxation's first steps, and DFT finished it. No distortion of lower symmetry was looked for, except any that an order of spins or orbitals brings, so the crystal may be unstable against one.", "The hull is built from a list of measured and predicted phases of these elements, in the same method. Most of those were relaxed by a learned potential and then loosely by DFT, which in a few left the potential's cell as it was.", "In our tests the cohesive energies of 22 transition metals missed by 0.4 eV per atom on average, and a compound carries its elements' errors in proportion.", "The states at the Fermi level are averaged over about 0.1 eV.", "A label such as Sc1 counts that element's sites, in the structure's order.", "The formation energy is relative to hcp Sc (ferromagnetic in r²SCAN, unlike the real metal; the moments lower it by about 40 meV per atom), black As (not its usual form) and trigonal Se."], "structure": {"cell": {"a": 8.654, "c": 5.467}, "sites": [["Sc", "2a", 0, 0, 0], ["Sc", "8h", 0.1937, 0.3977, 0], ["As", "8h", 0.1015, 0.7014, 0], ["Se", "2b", 0, 0, 0.5]], "relaxed_in": "r²SCAN", "before_relaxation": {"source": "a guess, made by putting other elements into another crystal's structure, and relaxing or resizing it with learned potentials", "space_group": "I4/m", "cell": {"a": 8.661, "c": 5.473}, "sites": [["Sc", "2a", 0, 0, 0], ["Sc", "8h", 0.1924, 0.3963, 0], ["As", "8h", 0.102, 0.7013, 0], ["Se", "2b", 0, 0, 0.5]]}}, "values": {"formation_energy_eV_per_atom": -1.685, "energy_above_hull_meV_per_atom": 0, "cohesive_energy_eV_per_atom": 5.1, "band_gap_eV": 0.0, "states_at_fermi_level_per_eV_per_atom": 0.21, "unenhanced_sommerfeld_coefficient_mJ_per_K2_per_mol_of_atoms": 0.5, "density_g_per_cm3": 4.89, "volume_Å3_per_atom": 20.47, "magnetic_order": "none", "dimensions_of_bonding": 3, "is_polar": false, "nearest_neighbours_Å": {"Sc–As": 2.69, "Sc–Se": 2.73}, "neighbours": {"Sc1": "4 As at 2.73 Å and 2 Se at 2.73 Å [ScAs₄Se₂ octahedron]", "Sc2": "5 As at 2.69 to 2.75 Å and 1 Se at 2.79 Å [ScAs₅Se octahedron]", "As": "6 Sc at 2.69 to 2.75 Å", "Se": "6 Sc (2 at 2.73 and 4 at 2.79 Å)"}, "shortest_distances_of_other_pairs_Å": {"Sc–Sc": 3.79}, "lowest_mixture_of_other_formulas": [{"formula": "Sc6As5Se", "space_group": "C2/m", "share_of_atoms": 0.8, "formation_energy_eV_per_atom": -1.673, "structure_is_from": "Alexandria"}, {"formula": "Sc3As2Se", "space_group": "Immm", "share_of_atoms": 0.2, "formation_energy_eV_per_atom": -1.724, "structure_is_from": "OQMD"}], "energy_above_that_mixture_meV_per_atom": -1}, "notes_on_the_results": {"notes": ["Another structure of this formula, one from Alexandria in space group Immm, lies 4 meV per atom above the crystal, which counts as a tie, and has nearly the same volume.", "The relaxed crystal is itself among the listed phases, one built by analogy with a form of Sc₅P₄Se.", "No lower state came from starting with parallel spins."]}, "run_times": {"relaxation_and_ground_state": ["The learned potential PET-MAD, first guess at the structure, which DFT may not use (10 atoms): 16 s on 4 vCPUs (AMD EPYC).", "r²SCAN single point, 5 runs (10 atoms): from 9 s (45 k-points, spin-polarised) to 26 s (500 k-points) on 4 vCPUs (AMD EPYC), summing to 81 s.", "r²SCAN relaxation (10 atoms, 180 k-points, 4 steps): 9 s on 16 vCPUs (AMD EPYC).", "r²SCAN single point with band energies (10 atoms, 256 k-points, bands at 191 k-points): 13 s on 16 vCPUs (AMD EPYC).", "Together these used 12 vCPU-minutes."]}}